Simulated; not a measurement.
{"film": "amorphous Y₂O₃", "guest": "Mo", "method": "Plane-wave PAW DFT in our DFT code, at Γ, in fixed periodic cells with one added atom of the guest. Many starts were proposed by a learned potential, and r²SCAN found every structure here, with a cutoff of 330 eV, coarse grids and a held total spin. Energies are single points at those structures, with a free spin and the program's search for lower electronic states, in r²SCAN, r²SCAN+rVV10 and PBEsol at 570 eV, and in HSE06 and DD-PBE0 at 510 eV. (The cutoffs are smooth, and the program's warnings quote their upper ends, 10% higher.) Another method may prefer another site, spin or path than r²SCAN's. DD-PBE0 is PBE0 with 1/ε∞ of exact exchange, here 0.26. A full shell with a wide gap was tested for a magnetic state only in r²SCAN. There is no spin–orbit coupling, and no thermal or zero-point term. A cell's highest filled and lowest empty Kohn–Sham levels are given where they lie at the guest, shifted for its images, which can put them outside the gap.", "cells": "The film is modelled by 6 periodic cells, with no surface, which were chosen from 12 for a low energy and a wide gap. First the learned potential PET-MAD-S 1.6 quenched them from the melt at a median rate of about 600 K/ps, with springs to keep hot anions from pairing. r²SCAN, in an earlier build of our DFT code, then aged each by keeping whichever of over 100 local disturbances lowered it, and r²SCAN+rVV10 relaxed it to zero stress. This record uses 1 of them. Cell 1 is left out, as its film partly crystallised during the searches.", "check_against_measurements": "We found no measured energy of solution or charge level to check these against. Ten ions' bonds in silica, two silicate glasses and As₂Se₃ were a mean of 3.7% from those in X-ray absorption, and mostly too long, which missed our mark of 3%. The measured ions have compensating charges nearby, which these lack, and six are in a glass of another composition.", "known_errors": "Cells scatter by a median 0.14 eV, and in 10 trials another seed's first search moved the stablest energy by a mean of 0.15 eV (each about 6% of a typical one), and at worst by 0.65 eV. In cells four times as large, 9 energies at charge +1 moved by a mean of 0.02 eV (about 1%), 16 at +2 by 0.10 eV (2%), and 10 at higher charges by 0.25 eV (5%), and at worst by 0.53 eV. About a tenth of charged sites have a potential that is centred away from the guest, and can be further off. VASP's r²SCAN, at the same structures, differed from 21 energies of solution by a mean of 0.04 eV (1.5%). A search twice as hard found a site over 0.1 eV lower for 16 of 81 charges, and ended that much higher for 3. Real films have rarer and deeper sites, and other defects, than a few small cells do, and their density may differ.", "film_alone": {"atoms_in_a_cell": {"O": 63, "Y": 42}, "density_g_per_cm3": 5.19, "r²SCAN_permittivity_at_Γ_as_a_median_of_three_cells": {"static": 17.87, "optical": 3.85}, "gap_at_Γ_eV": {"r²SCAN": 4.22, "r²SCAN+rVV10": 4.15, "PBEsol": 3.64, "HSE06": 5.21, "DD-PBE0": 6.03}}, "definitions": "An energy of solution is that of moving one atom from its own crystal (bcc Mo, relaxed in each semilocal method on a dense mesh), or from the vacuum, to the lowest site found in a cell. Any electrons go to or from the middle of that method's gap. A real contact sets another Fermi level, and each eV higher adds the charge × 1 eV, so a negative energy needn't mean that the metal dissolves. A charge is the whole cell's, and needn't be the guest's oxidation state. Its images are corrected by Kumagai and Oba's scheme. Charges from 0 to +6 were tried. A learned potential relaxed over 100 starts in a cell, in its voids and its bonds, and at each charge r²SCAN relaxed the lowest few and some others. In cell 2 r²SCAN also started from low sites found there for Rh, Ni and Tl. The guest replaces no atom, so a slow reaction with the film could end lower. A charge has values only if r²SCAN leaves no loose electron, hole or spin in the film in at least half of the cells, though the film's own bonds may take up or give a pair of electrons. A level under 0 or over the gap lies in a band. Two of the film's atoms count as bonded up to 0.33 Å over their covalent radii's sum, unless both are Si, Ge, B or P and they share two or more N, O or C neighbours. A bond is listed as broken or made only if their distance also changes by over 0.5 Å, and a metal's contacts with metals, Si or Ge aren't listed.", "stablest_charge_at_mid-gap": {"r²SCAN": "+3", "r²SCAN+rVV10": "+3", "PBEsol": "+4", "HSE06": "+4", "DD-PBE0": "+4"}, "its_mean_energy_of_solution_eV": {"from_its_crystal": {"PBEsol": 1.25}, "from_the_free_atom": {"r²SCAN": -4.32, "r²SCAN+rVV10": -4.88, "PBEsol": -5.87, "HSE06": -4.87, "DD-PBE0": -4.98}}, "references'_moments_μB": {"the_free_atom": 6.0}, "mean_charge_levels_over_the_valence_edge_eV": {"r²SCAN": {"+6/+4": 1.43, "+4/+3": 2.0, "+3/+2": 2.42, "+2/+1": 2.67, "+1/0": 3.6}, "r²SCAN+rVV10": {"+6/+4": 1.43, "+4/+3": 1.99, "+3/+2": 2.39, "+2/+1": 2.66, "+1/0": 3.57}, "PBEsol": {"+6/+4": 1.36, "+4/+2": 2.04, "+2/+1": 2.44, "+1/0": 3.14}, "HSE06": {"+6/+4": 1.94, "+4/+3": 2.66, "+3/+2": 3.24, "+2/+1": 3.36, "+1/0": 4.51}, "DD-PBE0": {"+6/+4": 2.35, "+4/+3": 3.08, "+3/+2": 3.7, "+2/+1": 3.81, "+1/0": 4.98}}, "methods_agree_on": {"the_stablest_charge": false, "the_sign_from_its_crystal": true, "the_sign_from_the_free_atom": true}, "by_charge": {"0": {"mean_from_its_crystal_eV": {"r²SCAN": 3.66, "r²SCAN+rVV10": 3.51, "PBEsol": 3.62}, "mean_from_the_free_atom_eV": {"r²SCAN": -1.95, "r²SCAN+rVV10": -2.48, "PBEsol": -3.5, "HSE06": -1.5, "DD-PBE0": -1.47}, "r²SCAN_lowest_sites": {"cell 2": {"from_its_crystal_eV": 3.66, "film's_bonds_changed": {"broken": {"Y–O": 10}, "made": {"Y–O": 9}}, "neighbours_Å": "O 2.05, O 2.08, O 2.21, O 2.41, Y 2.86, Y 2.93, Y 3.17", "guest's_Bader_charge_e": 0.4, "cell's_moment_μB": 2.0, "guest's_Hirshfeld_moment_μB": 1.54, "highest_filled_level": {"over_the_film's_valence_edge_eV": 3.09, "share_on_the_guest": 0.52}, "atoms_within_3.6_Å_of_the_guest_xyz": "O -1.53 -1.15 -0.73; O 1.12 -1.46 0.97; O 1.03 1.38 1.38; O -1.20 1.58 -1.38; Y -2.74 0.82 0.13; Y -0.08 2.93 -0.05; Y 2.88 -0.59 -1.18; Y -0.76 1.33 2.84; Y -0.54 -2.24 2.38; O 1.71 -2.44 -1.63; Y 0.04 1.21 -3.23; Y -0.30 -2.30 -2.63; O 0.25 -0.49 3.49; Y 2.37 -0.49 2.59"}}}, "+1": {"mean_from_its_crystal_eV": {"r²SCAN": 2.17, "r²SCAN+rVV10": 2.01, "PBEsol": 2.3}, "mean_from_the_free_atom_eV": {"r²SCAN": -3.44, "r²SCAN+rVV10": -3.97, "PBEsol": -4.82, "HSE06": -3.41, "DD-PBE0": -3.44}, "r²SCAN_lowest_sites": {"cell 2": {"from_its_crystal_eV": 2.17, "charge_correction_in_that_eV": 0.07, "film's_bonds_changed": {"broken": {"Y–O": 10}, "made": {"Y–O": 9}}, "neighbours_Å": "O 2.06, O 2.08, O 2.13, O 2.18, Y 2.90, Y 3.23", "guest's_Bader_charge_e": 0.82, "cell's_moment_μB": 3.0, "guest's_Hirshfeld_moment_μB": 2.2, "highest_filled_level": {"over_the_film's_valence_edge_eV": 2.35, "share_on_the_guest": 0.61}, "lowest_empty_level": {"over_the_film's_valence_edge_eV": 3.99, "share_on_the_guest": 0.36}, "atoms_within_3.6_Å_of_the_guest_xyz": "O 1.04 -1.48 1.00; O -1.59 -1.14 -0.71; O -0.95 1.43 -1.26; O 0.93 1.43 1.35; Y -2.78 0.82 0.13; Y -0.10 3.04 -0.06; Y 2.92 -0.67 -1.21; Y -0.83 1.37 2.87; Y -0.61 -2.23 2.38; O 1.63 -2.42 -1.65; O 2.06 0.64 -2.74; Y 2.30 -0.48 2.61; Y -0.38 -2.26 -2.66; O 0.17 -0.46 3.48; Y -0.02 1.27 -3.33"}}}, "+2": {"mean_from_its_crystal_eV": {"r²SCAN": 1.61, "r²SCAN+rVV10": 1.43, "PBEsol": 1.68}, "mean_from_the_free_atom_eV": {"r²SCAN": -4.0, "r²SCAN+rVV10": -4.56, "PBEsol": -5.43, "HSE06": -4.17, "DD-PBE0": -4.23}, "r²SCAN_lowest_sites": {"cell 2": {"from_its_crystal_eV": 1.61, "charge_correction_in_that_eV": 0.38, "film's_bonds_changed": {"broken": {"Y–O": 7}, "made": {"Y–O": 6}}, "neighbours_Å": "O 1.99, O 2.10, O 2.13, O 2.14, O 2.22", "guest's_Bader_charge_e": 1.31, "cell's_moment_μB": 2.0, "guest's_Hirshfeld_moment_μB": 1.49, "highest_filled_level": {"over_the_film's_valence_edge_eV": 1.94, "share_on_the_guest": 0.6}, "lowest_empty_level": {"over_the_film's_valence_edge_eV": 3.36, "share_on_the_guest": 0.48}, "atoms_within_3.6_Å_of_the_guest_xyz": "O -1.39 1.42 -0.02; O -1.37 -1.55 0.37; O 1.50 1.51 0.08; O 1.22 -1.17 1.30; O 1.18 -1.30 -1.36; Y -0.03 -0.14 -2.96; Y 1.85 0.83 2.18; Y -2.73 -0.68 -1.13; Y -0.15 -3.11 -0.68; Y 2.96 0.31 -1.14; Y -0.62 -1.70 2.64; Y 0.09 3.27 0.54; O 0.32 2.40 2.55; O -2.15 0.02 2.79; O 1.62 1.42 -2.79"}}}, "+3": {"mean_from_its_crystal_eV": {"PBEsol": 1.57}, "mean_from_the_free_atom_eV": {"r²SCAN": -4.32, "r²SCAN+rVV10": -4.88, "PBEsol": -5.55, "HSE06": -4.81, "DD-PBE0": -4.92}, "r²SCAN_lowest_sites": {"cell 2": {"charge_correction_in_that_eV": 0.8, "film's_bonds_changed": {"broken": {"Y–O": 8}, "made": {"Y–O": 5}}, "neighbours_Å": "O 2.11, O 2.12, O 2.12, O 2.12, O 2.14, O 2.38", "guest's_Bader_charge_e": 1.82, "cell's_moment_μB": 3.0, "guest's_Hirshfeld_moment_μB": 2.25, "highest_filled_level": {"over_the_film's_valence_edge_eV": 1.66, "share_on_the_guest": 0.62}, "lowest_empty_level": {"over_the_film's_valence_edge_eV": 3.37, "share_on_the_guest": 0.52}, "atoms_within_3.6_Å_of_the_guest_xyz": "O -0.64 1.19 -1.62; O -1.29 -1.47 -0.81; O 1.36 -0.56 1.53; O 1.57 -0.84 -1.16; O -1.62 0.39 1.34; O 1.08 2.02 0.64; Y 0.03 1.35 2.51; Y 1.05 0.35 -3.00; Y -2.36 0.05 -2.23; Y 0.24 -2.70 -1.86; Y 3.08 1.27 -0.23; Y 2.83 -2.01 0.40; O 2.02 2.07 -2.00; Y 0.41 3.39 -1.12"}}}, "+4": {"mean_from_its_crystal_eV": {"r²SCAN": 1.41, "r²SCAN+rVV10": 1.19, "PBEsol": 1.25}, "mean_from_the_free_atom_eV": {"r²SCAN": -4.21, "r²SCAN+rVV10": -4.79, "PBEsol": -5.87, "HSE06": -4.87, "DD-PBE0": -4.98}, "r²SCAN_lowest_sites": {"cell 2": {"from_its_crystal_eV": 1.41, "charge_correction_in_that_eV": 1.47, "film's_bonds_changed": {"broken": {"Y–O": 8}, "made": {"Y–O": 7}}, "neighbours_Å": "O 1.88, O 1.91, O 2.01, O 2.05, O 2.11", "guest's_Bader_charge_e": 2.1, "cell's_moment_μB": 2.0, "guest's_Hirshfeld_moment_μB": 1.42, "highest_filled_level": {"over_the_film's_valence_edge_eV": 1.12, "share_on_the_guest": 0.58}, "lowest_empty_level": {"over_the_film's_valence_edge_eV": 2.23, "share_on_the_guest": 0.57}}}}, "+5": {"mean_from_its_crystal_eV": {"r²SCAN": 2.36, "r²SCAN+rVV10": 2.12, "PBEsol": 1.96}, "mean_from_the_free_atom_eV": {"r²SCAN": -3.26, "r²SCAN+rVV10": -3.87, "PBEsol": -5.16, "HSE06": -4.0, "DD-PBE0": -4.12}, "r²SCAN_lowest_sites": {"cell 2": {"from_its_crystal_eV": 2.36, "charge_correction_in_that_eV": 2.33, "film's_bonds_changed": {"broken": {"Y–O": 9}, "made": {"Y–O": 7}}, "neighbours_Å": "O 1.82, O 1.91, O 1.93, O 1.98, O 2.05, O 2.57", "guest's_Bader_charge_e": 2.5, "cell's_moment_μB": 1.0, "guest's_Hirshfeld_moment_μB": 0.74, "highest_filled_level": {"over_the_film's_valence_edge_eV": 0.22, "share_on_the_guest": 0.55}, "lowest_empty_level": {"over_the_film's_valence_edge_eV": 1.46, "share_on_the_guest": 0.58}, "atoms_within_3.6_Å_of_the_guest_xyz": "O -0.44 1.21 -1.29; O 1.21 -0.43 1.41; O -1.15 -1.34 -0.78; O -1.45 0.34 1.30; O 1.54 -0.73 -1.14; O 1.19 2.19 0.63; Y 0.06 1.58 2.47; Y 1.19 0.40 -3.06; Y 0.31 -2.66 -1.96; Y -2.18 0.31 -2.52; Y 3.18 1.46 -0.30; Y 2.96 -1.89 0.31"}}}, "+6": {"mean_from_its_crystal_eV": {"r²SCAN": 2.77, "r²SCAN+rVV10": 2.49, "PBEsol": 2.18}, "mean_from_the_free_atom_eV": {"r²SCAN": -2.84, "r²SCAN+rVV10": -3.49, "PBEsol": -4.94, "HSE06": -3.54, "DD-PBE0": -3.65}, "r²SCAN_lowest_sites": {"cell 2": {"from_its_crystal_eV": 2.77, "charge_correction_in_that_eV": 2.77, "film's_bonds_changed": {"broken": {"Y–O": 17}, "made": {"Y–O": 13}}, "neighbours_Å": "O 1.80, O 1.86, O 1.90, O 1.91, O 2.04, O 2.26", "guest's_Bader_charge_e": 2.85, "cell's_moment_μB": 0, "lowest_empty_level": {"over_the_film's_valence_edge_eV": 1.51, "share_on_the_guest": 0.57}, "atoms_within_3.6_Å_of_the_guest_xyz": "O -1.16 1.35 -0.28; O -0.98 -1.24 -0.98; O 0.85 0.96 1.39; O 1.28 0.35 -1.38; O 0.86 -1.66 0.80; O -1.38 -0.47 1.72; Y 0.51 -2.96 -1.35; Y -3.02 0.82 1.18; Y -0.71 -2.46 2.37; Y 2.46 -0.28 2.47; Y -0.44 0.78 3.39; Y -0.05 3.30 -1.34"}}}}, "doubts": ["Some of these results are doubtful; see the notes after them."], "notes_on_the_results": {"doubts": ["At charge +3 in cell 2, the film ends 0.11 eV lower in r²SCAN once the guest is taken out again, and that gain isn't counted.", "At charge +5 in cell 2, the film ends 0.11 eV lower in r²SCAN once the guest is taken out again, and that gain isn't counted."]}, "run_times": ["the guest's starting places, by geometry alone: 10 s on 4 vCPUs (Intel Xeon).", "relaxations with a learned potential, and not DFT, 14 runs (106 atoms): 5 to 22 s each on one shared H100.", "relaxations at each charge, in r²SCAN at the searches' cutoff, in our DFT code (106 atoms): 8,186 s on 16 vCPUs (Intel Xeon 6975P-C).", "relaxations at each charge, in r²SCAN at the searches' cutoff, in our DFT code, 8 runs (106 atoms): 510 to 6,013 s each on 4 vCPUs (AMD EPYC 9755).", "single points in r²SCAN, then r²SCAN+rVV10, then PBEsol, with the search for lower states, in our DFT code, 8 runs (105 to 106 atoms): 120 to 643 s each on 8 vCPUs (AMD EPYC, AMD EPYC 9755, Intel Xeon).", "single points in HSE06, then DD-PBE0, with the search for lower states, in our DFT code (105 atoms): 14 s on one H200.", "relaxations of the film with the guest taken out, in r²SCAN at the searches' cutoff, in our DFT code (105 atoms): 790 s on 4 vCPUs (AMD EPYC 9755).", "single points in r²SCAN, with the search for lower states, in our DFT code (105 atoms): 405 s on 8 vCPUs (AMD EPYC 9755).", "single points in HSE06, then DD-PBE0, with the search for lower states, in our DFT code, 7 runs (106 atoms): 16 to 40 s each on one H100.", "the free atom in r²SCAN, in our DFT code (1 atoms): 24 s on 8 vCPUs (AMD EPYC).", "the free atom in r²SCAN+rVV10, in our DFT code (1 atoms): 32 s on 8 vCPUs (AMD EPYC).", "the free atom in PBEsol, in our DFT code (1 atoms): 15 s on 8 vCPUs (AMD EPYC).", "the free atom in HSE06, in our DFT code (1 atoms): 23 s on 8 vCPUs (AMD EPYC).", "the free atom in DD-PBE0, in our DFT code (1 atoms): 56 s on 8 vCPUs (AMD EPYC).", "the guest's own crystal, relaxed in r²SCAN, in our DFT code (1 atoms): 11 s on 8 vCPUs (AMD EPYC).", "the guest's own crystal, relaxed in r²SCAN+rVV10, in our DFT code (1 atoms): 14 s on 8 vCPUs (AMD EPYC).", "the guest's own crystal, relaxed in PBEsol, in our DFT code (1 atoms): 8 s on 8 vCPUs (AMD EPYC)."]}